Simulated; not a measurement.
{"formula": "Y2Ir3Ge5", "space_group": "Ibam", "property": "Bader charges", "method": {"name": "r²SCAN, with Bader's analysis of the density", "program": "our DFT code", "known_error": "In our tests on over 100 crystals, our DFT code's and VASP's mean charges of an element differed by 0.01 e in the median, and by about 0.3 e at most, in perchlorates, where our DFT code's match a calculation with all the electrons."}, "notes": ["Sites are numbered by element in the order of the structure's list, and are given only where an element's atoms differ by 0.05 e or more.", "A Bader charge is not an oxidation state: in a salt it's usually smaller, and in an alloy it also counts how the atoms share the space.", "Our own script averages the atoms' charges, and gives any maximum of the density on a bond between two like atoms of a non-metal or metalloid to those atoms.", "Electrons between the atoms, as in an electride, count as an atom's unless the density has a maximum there.", "The values leave out spin–orbit coupling."], "values": {"mean_charges_e": {"Y": 1.78, "Ir": -1.25, "Ge": 0.04}, "charges_of_unlike_sites_e": {"Ir1": -0.95, "Ir2": -1.41, "Ge1": 0.14, "Ge2": 0.08, "Ge3": -0.05}, "mean_basin_volumes_Å3": {"Y": 15.3, "Ir": 22.5, "Ge": 16.3}}, "structure": {"cell": {"a": 10.2, "b": 11.712, "c": 6.007}, "sites": [["Y", "8j", 0.2252, 0.3662, 0], ["Ir", "4a", 0, 0, 0.25], ["Ir", "8j", 0.1116, 0.642, 0], ["Ge", "4b", 0.5, 0, 0.25], ["Ge", "8g", 0, 0.2239, 0.25], ["Ge", "8j", 0.1612, 0.0986, 0]], "relaxed_in": "r²SCAN", "starting_structure": "a calculated one from the Materials Project"}, "ground_state": {"method": "r²SCAN", "program": "our DFT code", "energy_above_hull_meV_per_atom": 0, "magnetic_order": "none"}, "run_times": {"this_property": ["Our DFT code, r²SCAN single point with Bader charges (20 atoms, 288 k-points): 22 s on 16 vCPUs (AMD EPYC)."]}}